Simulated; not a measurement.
{"formula": "Mn6Co5Ge", "space_group": "Cmmm", "property": "electric field gradients and quadrupole couplings", "method": {"name": "r²SCAN", "program": "dft", "known_error": "In our tests on 74 crystals, none a known magnet or with a U, 83 quadrupole couplings lay typically 10% from the measured ones, but small ones can be far off, and in four salts with nearly degenerate d orbitals Fe's Mössbauer splittings were mostly 1.6 to 3 times too large."}, "notes": ["The gradients are for atoms at rest. Vzz is the tensor's principal value of largest size. A coupling is the size of eQVzz/h, for the isotope's tabulated quadrupole moment Q (Stone, IAEA, INDC(NDS)-0833, 2021). A site's number counts its element's sites in the structure's order.", "The gradients are those of the magnetic state, whose order, uneven filling of the orbitals or slight distortion can give a site a gradient or an asymmetry that the structure's symmetry forbids. Where it makes a site's atoms differ, the largest is given. An NQR line leaves out the hyperfine field of that order, which would split it.", "The remaining notes are on the crystal's structure and ground state.", "r²SCAN puts the magnetic metals Cr, Fe and Co too low in energy beside many of their compounds, so one that has been made can seem unstable, most of all where that element is among its competing phases.", "r²SCAN can give a metal moments that are too large, or that the real one lacks, and can choose the wrong order.", "r²SCAN's large moments on Mn made several metals' volumes over 5% too large in our tests."], "caution": "Some of these results are doubtful; see the notes after them.", "values": {"sites": {"Mn1": {"Vzz_1e21_V_per_m2": 2.61, "asymmetry": 0.93, "isotope": "55Mn", "quadrupole_coupling_size_MHz": 20.8, "highest_NQR_line_MHz": 5.58}, "Mn2": {"Vzz_1e21_V_per_m2": 2.12, "asymmetry": 0.44, "isotope": "55Mn", "quadrupole_coupling_size_MHz": 16.9, "highest_NQR_line_MHz": 4.89}, "Co1": {"Vzz_1e21_V_per_m2": 7.11, "asymmetry": 0.02, "Vzz_axis": "along c", "isotope": "59Co", "quadrupole_coupling_size_MHz": 72.2, "highest_NQR_line_MHz": 15.5}, "Co2": {"Vzz_1e21_V_per_m2": -0.45, "asymmetry": 0.08, "Vzz_axis": "along c", "isotope": "59Co", "quadrupole_coupling_size_MHz": 4.56, "highest_NQR_line_MHz": 0.978}, "Co3": {"Vzz_1e21_V_per_m2": -3.87, "asymmetry": 0.06, "Vzz_axis": "along c", "isotope": "59Co", "quadrupole_coupling_size_MHz": 39.3, "highest_NQR_line_MHz": 8.42}, "Ge": {"Vzz_1e21_V_per_m2": 0.56, "asymmetry": 0.81, "isotope": "73Ge", "quadrupole_coupling_size_MHz": 2.65, "highest_NQR_line_MHz": 0.418}}}, "structure": {"cell": {"a": 4.089, "b": 12.277, "c": 5.793}, "sites": [["Mn", "4k", 0, 0, 0.2383], ["Mn", "8n", 0, 0.3287, 0.245], ["Co", "2b", 0.5, 0, 0], ["Co", "4i", 0, 0.1653, 0], ["Co", "4j", 0, 0.1653, 0.5], ["Ge", "2c", 0.5, 0, 0.5]], "relaxed_in": "r²SCAN", "starting_structure": "a calculated one from the Alexandria database"}, "ground_state": {"method": "r²SCAN", "program": "dft", "energy_above_hull_meV_per_atom": 43, "magnetic_order": "ferromagnetic"}, "notes_on_the_results": {"notes": ["By Löwdin's projections, Co1's d orbitals hold 7.83 electrons, and dxy + dx²−y² − (dxz + dyz)/2 − dz² is +0.11, with z along the axis of Vzz; Co2's d orbitals hold 7.85 electrons, and dxy + dx²−y² − (dxz + dyz)/2 − dz² is −0.02, with z along the axis of Vzz; Co3's d orbitals hold 7.84 electrons, and dxy + dx²−y² − (dxz + dyz)/2 − dz² is −0.05, with z along the axis of Vzz. These counts move charge from anions to cations, so they compare only between sites with like neighbours, and to about 0.03 electron. A positive imbalance makes Vzz more positive, but uneven p orbitals, which aren't counted, often outweigh it.", "At Mn1, Mn2 and Ge, a coarser mesh of k-points may change the gradient by up to a quarter, or by 0.04 × 10²¹ V/m² where it is small.", "Where the asymmetry is near 1, Vzz's sign and axis say little."]}, "run_times": {"this_property": ["r²SCAN single point with electric field gradients, 2 runs (12 atoms, spin-polarised): 50 s (576 k-points) and 1.7 min (1,344 k-points) on 16 vCPUs (AMD EPYC).", "r²SCAN single point (12 atoms, 576 k-points, spin-polarised): 63 s on 16 vCPUs (AMD EPYC).", "Together these used 57 vCPU-minutes."]}}